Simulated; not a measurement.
{"formula": "CsYHgSe3", "space_group": "Cmcm", "property": "lattice thermal conductivity", "of": {"temperature_K": 300}, "method": {"name": "the phonons' Boltzmann equation with three-phonon, four-phonon and isotope scattering, and wave-like tunnelling between branches, on forces from r²SCAN+rVV10", "program": "The DFT code, phono3py 4.13 and FourPhonon 1.3, with our own scripts for the force constants", "known_error": "In our test of r²SCAN near 300 K on 44 crystals that are bonded in three dimensions, it lay typically 13% above single crystals' measured values and 50% above polycrystals', and one in ten was off by a factor of 2."}, "notes": ["The conductivity is a mean over directions, for the perfect lattice as it is at 0 K, whether or not that survives to this temperature.", "The force constants were fitted to the forces in 118 randomly displaced supercells, with Born charges found by perturbation theory with r²SCAN.", "The strongest bonds set the cubic forces' share, which says little of a loosely held atom.", "The carriers' medians are weighted by the heat that each mode carries, and that of the free path needn't be the product of the other two. These medians follow whichever modes still carry the heat, so more scattering can raise them.", "The carriers' speed along a direction is only its part that way, and the figures that name no direction are of the mean.", "Branches are counted from the lowest at each wavevector.", "The phonons' mesh has 750 wavevectors, and a listed mode's share of the heat is that of all its equivalent wavevectors together. The modes nearest Γ also stand for the longer waves that the mesh misses, so their shares, and those of the lowest frequencies, depend on the mesh.", "Tunnelling between branches is in the conductivity, and is left out of the shares of the heat and of the medians.", "An element's sites are numbered in the order in which the structure lists them.", "Wavevectors q are in the reciprocal axes of the conventional cell. After ≡ comes the shortest equivalent one.", "The values leave out spin–orbit coupling.", "The remaining notes are on the crystal's structure and ground state.", "The gap in r²SCAN+rVV10 is typically 20 to 30% too narrow, by our tests."], "values": {"conductivity_W_per_m_K": 1.1, "conductivity_by_axis_W_per_m_K": {"a": 1.5, "b": 0.5, "c": 1.2}, "isotopically_pure_conductivity_W_per_m_K": 1.1, "conductivity_in_100_nm_grains_W_per_m_K": 0.86, "conductivity_by_axis_within_one_100_nm_grain_W_per_m_K": {"a": 1.2, "b": 0.39, "c": 0.95}, "frequency_below_which_heat_is_carried_in_100_nm_grains_cm-1": {"50%": 42, "90%": 118}, "percent_of_heat_by_the_lowest_three_branches_in_100_nm_grains": 42, "lattice_thermal_diffusivity_mm2_per_s": 0.82, "isochoric_heat_capacity_MJ_per_m3_K": 1.3, "heat_carriers": {"median_free_path_nm": 9.1, "median_speed_km_per_s": 1.5, "median_lifetime_ps": 8.2, "percent_of_heat_capacity_that_carries_half_the_heat": 2.2}, "heat_carriers_along_the_best_direction": {"median_speed_km_per_s": 1.5, "median_lifetime_ps": 6.1, "percent_of_heat_capacity_that_carries_half_the_heat": 1.6}, "heat_carriers_along_the_worst_direction": {"median_speed_km_per_s": 1.0, "median_lifetime_ps": 16, "percent_of_heat_capacity_that_carries_half_the_heat": 0.3}, "frequency_below_which_heat_is_carried_cm-1": {"50%": 32, "90%": 104}, "percent_of_heat_by_frequency_cm-1": {"0 to 20": 26, "20 to 40": 32, "40 to 60": 13, "60 to 80": 10, "80 to 100": 8, "100 to 120": 3, "120 to 140": 1, "140 to 160": 2, "over 160": 4}, "percent_of_heat_by_branch": {"1": 12, "2": 19, "3": 21, "4": 4, "5": 3, "6": 1, "7 to 36": 38}, "modes_that_carry_the_most_heat": [{"branch": 3, "at": "q = (1/15, 0, 0)", "equivalent_wavevectors": 2, "frequency_cm-1": 17, "speed_km_per_s": 3.0, "lifetime_ps": 72, "percent_of_heat": 3.7}, {"branch": 2, "at": "q = (1/15, 0, 0)", "equivalent_wavevectors": 2, "frequency_cm-1": 10, "speed_km_per_s": 1.8, "lifetime_ps": 130, "percent_of_heat": 2.4}, {"branch": 3, "at": "q = (0, 0, 1/5)", "equivalent_wavevectors": 2, "frequency_cm-1": 22, "speed_km_per_s": 3.2, "lifetime_ps": 34, "percent_of_heat": 2.4}, {"branch": 3, "at": "q = (1/15, 0, 1/5)", "equivalent_wavevectors": 4, "frequency_cm-1": 25, "speed_km_per_s": 2.8, "lifetime_ps": 26, "percent_of_heat": 2.2}, {"branch": 3, "at": "q = (1/15, 1/5, 1/5)", "equivalent_wavevectors": 8, "frequency_cm-1": 27, "speed_km_per_s": 2.7, "lifetime_ps": 16, "percent_of_heat": 2.1}, {"branch": 2, "at": "q = (0, 0, 1/5)", "equivalent_wavevectors": 2, "frequency_cm-1": 11, "speed_km_per_s": 1.7, "lifetime_ps": 87, "percent_of_heat": 1.8}, {"branch": 3, "at": "q = (0, 1/5, 0)", "equivalent_wavevectors": 2, "frequency_cm-1": 10, "speed_km_per_s": 2.4, "lifetime_ps": 73, "percent_of_heat": 1.8}, {"branch": 3, "at": "q = (0, 1/5, 1/5)", "equivalent_wavevectors": 4, "frequency_cm-1": 23, "speed_km_per_s": 3.1, "lifetime_ps": 15, "percent_of_heat": 1.5}], "heat_capacity_weighted_anharmonic_linewidth_percent_of_frequency": 3.1, "cubic_forces_at_classical_thermal_displacements_percent_of_harmonic": 23, "four_phonon_percent_of_heat_carrying_phonons_scattering": 14, "tunnelling_percent_of_conductivity": 9}, "structure": {"cell": {"a": 4.237, "b": 15.836, "c": 11.044}, "sites": [["Cs", "4c", 0, 0.2563, 0.25], ["Y", "4a", 0, 0, 0], ["Hg", "4c", 0, 0.549, 0.25], ["Se", "4c", 0, 0.9401, 0.25], ["Se", "8f", 0, 0.3777, 0.5401]], "relaxed_in": "r²SCAN+rVV10", "starting_structure": "a measured one from the Crystallography Open Database"}, "ground_state": {"method": "r²SCAN+rVV10", "program": "dft", "energy_above_hull_meV_per_atom": 0, "magnetic_order": "none"}, "notes_on_the_results": {"notes": ["The conductivity would be 17% higher without four-phonon scattering, and 1% lower in the relaxation-time approximation.", "Our own correction for the longest sound waves, which phono3py's mesh samples poorly, gives 10% of the conductivity.", "The grains' walls are taken to scatter every phonon. The conductivity in grains includes 0.10 W/(m K) of tunnelling, which was calculated again with the walls' scattering added to the modes' widths. The values by axis within one grain include tunnelling.", "Tunnelling isn't calculated again for the mean values without four-phonon scattering and with one isotope of each element, but is held at 0.10 W/(m K).", "By the fitted force constants, the lowest optical mode at Γ is 34 cm⁻¹, moving the atoms mostly along b, with 67% of its kinetic energy on Hg, 17% on Cs and 16% on Se (11% on Se1); and the lowest mode of the waves that double the cell, at the zone-boundary point q = (1, 0, 0) ≡ (0, 1, 0), is 21 cm⁻¹, moving the atoms mostly along c, with 41% of its kinetic energy on Se (23% on Se2 and 18% on Se1), 39% on Hg and 20% on Y. Under 40 cm⁻¹ the fit can be off by tens of cm⁻¹, and can hide a weak instability. A mode can be low because its atoms are heavy, so these shares needn't show which atom is held most loosely.", "A separate calculation of its harmonic spectrum, by frozen waves, found no imaginary mode at its own wavevectors."]}, "run_times": {"this_property": ["Drawing of randomly displaced supercells: 1 s on 4 vCPUs (Intel Xeon).", "r²SCAN+rVV10 single point, 122 runs: from 11 s (48 atoms, 4 k-points) to 45 s (60 atoms, 12 k-points) on 16 vCPUs, summing to 38 min.", "r²SCAN DFPT permittivity and Born charges with their ground state (12 atoms, 40 k-points, further k-points of its own for the field's response): 2.2 min on 16 vCPUs (Intel Xeon).", "phono3py and FourPhonon, phonon Boltzmann transport with three-phonon scattering and randomly sampled four-phonon processes, after a fit of force constants to given forces (12 atoms, 750 three-phonon q-points): 4.2 min on 16 vCPUs (AMD EPYC).", "Together these used 12 vCPU-hours."]}}